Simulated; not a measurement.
{"formula": "CsSbF6", "space_group": "R-3", "property": "point defect", "of": {"defect": "Sm on Sb's site"}, "method": {"name": "r²SCAN supercell at one k-point, searched from several starting structures in PBEsol, corrected for its size, and set against HSE06's band edges, with the 4f electrons of Sm held in the core, as many as Sm³⁺ has", "program": "VASP 6.6.1, with our DFT code for the band edges and the permittivity, and pydefect 0.10.1 for the correction", "known_error": "This sort of defect wasn't checked systematically, but donors' levels deeper than 0.1 eV were 0.4 eV from measured ones on average, and anion vacancies' 0.6 eV; any level at which the 4f shell of Sm gains or loses an electron is missing, and so is any charge that needs one; formation energies were 0.5 eV off for Schottky and Frenkel pairs, nearly all in halides, and a like calculation of neutral oxygen vacancies was 0.8 eV off."}, "notes": ["Charges from +4 to −2 were calculated, in a supercell of 48 atoms whose images lie 9.5 Å apart. There, at one mean-value k-point, away from Γ, VASP relaxed 28 defect structures with PBEsol, and then, with r²SCAN, the best at each charge that the defect held. A relaxation stops, often at its first step in the second functional, once it is predicted to gain under 4 meV more in the first or 8 meV in the second, and that gain is counted. One that runs out of steps may have up to 50 meV left. The size correction (after Kumagai and Oba) uses a static permittivity of 4.6 to 4.8 by axis.", "Only the nearest neighbours are listed, so longer bonds may be left out.", "The remaining notes are on the crystal's structure and ground state.", "The gap of a halide in r²SCAN is typically 25 to 35% too narrow, by our tests."], "caution": "Some of these results are doubtful; see the notes after them.", "structure": {"cell": {"a": 7.867, "c": 8.088}, "sites": [["Cs", "3a", 0, 0, 0], ["Sb", "3b", 0, 0, 0.5], ["F", "18f", 0.051, 0.2156, 0.6376]], "relaxed_in": "r²SCAN", "starting_structure": "a measured one from the Crystallography Open Database"}, "values": {"stable_charges": null, "transition_levels": null, "formation_energy_with_fermi_level_at_valence_band_top_eV": null, "formation_energy_with_fermi_level_in_mid_gap_eV": null}, "ground_state": {"method": "r²SCAN", "program": "our DFT code", "energy_above_hull_meV_per_atom": 0, "magnetic_order": "none"}, "notes_on_the_results": {"notes": ["The band edges are HSE06's, by our DFT code, 7.9 eV apart. Aligned by the mean electrostatic potential, HSE06's valence-band top lies 1.15 eV below r²SCAN's, and its conduction-band bottom 0.44 eV above r²SCAN's, whose gap is 6.27 eV with the supercell's settings. These values leave out spin–orbit coupling, which hardly changes the ground state's gap. Unless it is said below, a deep level stays put while those edges move, so its depth changes by that edge's shift.", "The defect's levels aren't settled, since at a charge of +3 a run didn't finish or didn't settle, and at a charge of +4, +2, +1 and 0 the whole cell rearranged. Started from the same rearrangement, the perfect supercell gains nothing that matters in PBEsol, so the rearrangement is the defect's own, and reaches too far for this cell.", "The study goes on without counting those runs of the defect, so none of the numbers below is settled. That leaves no calculated state at a charge of +3, +1 and 0, though one there may be stable. It may lie far lower, so any formation energy below may be far too high, and any charge beyond those that were calculated is a guess. As the Fermi level rises through the gap, the defect's charge goes from 0 to −1, then −2. (0/−1) isn't settled: at a charge of 0, a state that holds its hole may be missing. (−1/−2) lies 5.93 eV above the valence-band top and 1.93 eV below the conduction-band bottom: its hole traps itself on a pair of F that were 3.08 Å apart. That comes from the closed shell's own orbital, counted from the band edge, which avoids the self-interaction that spreads such a carrier. This level moves with that edge, so HSE06's shift is no part of its depth. It isn't known whether the defect can turn positive.", "At a charge of −2, it has 6 F at 2.26 Å, where Sb had 6 F at 1.90 Å. At a charge of −1 the defect has the trapped hole. It is shared by two F, which close from 3.08 to 2.06 Å and hold 51% and 48% of its orbital.", "Formation energy, not settled: 2.41 eV with the Fermi level in mid-gap (6.08 eV or less at the valence-band top and −3.45 eV at the conduction-band bottom), under the conditions of growth that favour the defect most, with chemical potentials, counted from the elements at 0 K, of −14.75 eV for Sm and −11.12 eV for Sb, in equilibrium with F₂ gas at 1000 K and 1 bar, solid Cs₃SbF₈ (structure by analogy) and solid CsSm₃F₁₀ from Alexandria. Where the energy is below zero, the defect would form until it had moved the Fermi level. The competing phases have Sm only as trivalent, so a real phase with another valence could raise the defect's least cost.", "At a charge of −1 the defect can capture an electron from the conduction-band bottom, which frees 1.93 eV. Its luminescence isn't settled, since its levels aren't, so these numbers are only for information. The atoms then move, by 7.5 amu^½ Å in mass-weighted distance, and give 2.32 eV to phonons, which is more than that, so it gives off no light. Of that relaxation, 0.46 eV is the correction for the cell's size, mostly for the ions' polarisation beyond it. The motion and its forces are only those within the cell. By the forces that set off that motion, the phonons' mean energy is 42 meV, and so the Huang–Rhys factor is 55. The two states' parabolas cross 0.02 eV up, which is the classical barrier to capture without light. Any error in HSE06's gap passes into these energies.", "At a charge of +4, +3, +2 and +1 at least one starting structure didn't settle, or rearranged the whole cell, and is left out. The 4f electrons of Sm are held in the core, so any band edge, level or trapping that they would bring is left out.", "These further numbers aren't settled. States at a charge of +2, +1 and 0 aren't counted, since the whole cell rearranged. If they are counted, then by r²SCAN's own states, at +4, +2, +1, 0, −1 and −2, without the trapped one, (+2/+1) lies 0.98 eV above the valence-band top, (+1/0) lies 1.81 eV above the valence-band top and (0/−1) lies 3.82 eV above the valence-band top."]}, "run_times": {"this_property": ["Our DFT code, r²SCAN single point (8 atoms, 81 k-points): 8 s on 4 vCPUs (Intel Xeon).", "Our DFT code, HSE06 single point with band energies (8 atoms, 54 k-points, bands at 1 k-point): 19 s on 16 vCPUs (AMD EPYC).", "Our DFT code, r²SCAN single point with band energies (8 atoms, 128 k-points, bands at 4 k-points): 13 s on 4 vCPUs (Intel Xeon).", "Our DFT code, r²SCAN DFPT Γ-point phonons, permittivity and Born charges with their ground state (8 atoms, 81 k-points, further k-points of its own for the field's response): 20 s on 16 vCPUs (AMD EPYC).", "pydefect, finite-size charge corrections, 37 runs: 1 to 3 s each on 4 vCPUs, summing to 78 s.", "Its runs, timed or not, include those on the perfect crystal, and any on an element, but not those behind its hull of competing phases."]}}